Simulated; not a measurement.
{"material": "amorphous Mg₀.₉Ge₀.₁O₀.₆₇N₀.₂₉ on Si", "family": "amorphous insulators on silicon, germanium and other cubic channels", "design": {"channel": "Si", "host": "Mg", "guest": "Ge", "share": 0.1, "nitrogen": 0.3}, "what": "one cell of amorphous Mg₀.₉Ge₀.₁O₀.₆₇N₀.₂₉", "formula": "Mg62Ge7N20O46", "method": "Quenched from the melt with the learned potential PET-MAD, which also gave the vibrations, and relaxed with its cell in r²SCAN (our DFT code). The gap with vibrations is from one snapshot, so its difference from the gap at rest is noisy. A gap is at Γ. It passes over one filled level for every 20 anions, and up to as many empty ones that are spread over fewer than ten atoms. The optical permittivity is from r²SCAN in VASP.", "check_against_measurements": {"summary": "This method failed its check, against internal photoemission from one group on 12 channels and photoemission from seven groups on silicon. Between channels, a change in the insulator's conduction edge over the channel's valence edge was 0.68 eV off (root mean square), where 0.5 was allowed and predicting no change gives 0.70. A change of insulator was 0.69 eV off for electrons, against 0.64, and 0.87 for holes, against 0.92. Without silica, both were about twice as far off as predicting no change. Against internal photoemission, the conduction edges of insulators other than silica lay 0.5 eV too low on silicon, on average, and 0.5 eV too high on germanium. Barriers for holes were 0.7 eV too high on average, and Al₂O₃'s and HfO₂'s on silicon 0.9 to 2.3 eV too high. Nine of the alloy channels weren't compared, SiGe among them. The channel's gap, which the barrier for electrons subtracts, is unchecked, as are the density, the permittivity and the bonds.", "properties": {}}, "caveats": ["By our own rule, a cell is partly crystallised if its cations' strongest Bragg peak is over half a perfect crystal's. Glassy ones have 0.15 to 0.4 of it, and some lie between.", "The hybrid's gaps of these glasses can miss those of real films by about 2 eV either way. Silica's is 9.9 eV against a measured 8.9 (Afanas'ev and Stesmans, 2000)."], "quench_ps": 14.1, "partly_crystallised": false, "density_g_cm3": 3.102, "optical_permittivity_zz": 3.518, "gap_ev": {"r2scan": 2.23, "hse06": 2.962, "dielectric_dependent_pbe0": 3.948, "dielectric_dependent_pbe0_with_vibrations": 3.792}, "cations": {"Ge": {"anions_around": 4.0, "median_bond_angstrom": 1.838}, "Mg": {"anions_around": 4.339, "median_bond_angstrom": 2.045}}, "largest_force_left_ev_angstrom": 0.036, "structure_from_learned_potential": {"lattice_angstrom": [[11.772, 0.0, 0.0], [0.0, 11.772, 0.0], [0.0, 0.0, 11.772]], "sites_fractional": [["O", 0.6136, 0.1557, 0.9721], ["O", 0.2634, 0.1416, 0.2599], ["N", 0.082, 0.5962, 0.783], ["Mg", 0.2931, 0.0764, 0.6664], ["O", 0.0838, 0.1763, 0.9821], ["Mg", 0.5827, 0.7153, 0.5786], ["Mg", 0.7935, 0.7266, 0.9629], ["O", 0.1732, 0.0379, 0.538], ["O", 0.2588, 0.0745, 0.8323], ["O", 0.5466, 0.4785, 0.8237], ["Mg", 0.0918, 0.8003, 0.1079], ["Mg", 0.1139, 0.4703, 0.167], ["Mg", 0.9893, 0.8741, 0.915], ["O", 0.66, 0.8254, 0.9772], ["Mg", 0.661, 0.1887, 0.8106], ["Mg", 0.423, 0.5662, 0.7489], ["O", 0.156, 0.2095, 0.6693], ["Ge", 0.497, 0.9526, 0.5012], ["Mg", 0.9803, 0.0852, 0.0692], ["Mg", 0.3955, 0.608, 0.1181], ["Ge", 0.5114, 0.2046, 0.5846], ["O", 0.3271, 0.4235, 0.7531], ["Mg", 0.2392, 0.1874, 0.0433], ["O", 0.71, 0.0178, 0.7953], ["O", 0.3694, 0.9725, 0.4034], ["Mg", 0.4325, 0.92, 0.0566], ["N", 0.9272, 0.7504, 0.0697], ["O", 0.7453, 0.5686, 0.9396], ["Mg", 0.7493, 0.2248, 0.042], ["O", 0.6285, 0.7485, 0.7408], ["O", 0.7905, 0.4875, 0.2184], ["N", 0.3512, 0.674, 0.2873], ["Mg", 0.4211, 0.066, 0.2572], ["N", 0.4057, 0.433, 0.2201], ["Mg", 0.8409, 0.8154, 0.2061], ["O", 0.8217, 0.911, 0.5996], ["Mg", 0.82, 0.4606, 0.0495], ["Mg", 0.2689, 0.1224, 0.4264], ["Mg", 0.8128, 0.5259, 0.5792], ["Mg", 0.0314, 0.3352, 0.9907], ["Mg", 0.6035, 0.4955, 0.9767], ["Mg", 0.9272, 0.6527, 0.739], ["Mg", 0.0819, 0.3987, 0.443], ["N", 0.5629, 0.828, 0.4423], ["O", 0.5573, 0.5812, 0.1065], ["Ge", 0.4209, 0.5411, 0.3274], ["Mg", 0.0771, 0.7167, 0.5494], ["N", 0.3698, 0.7248, 0.8006], ["O", 0.6574, 0.5674, 0.5937], ["O", 0.8636, 0.3176, 0.9761], ["O", 0.7941, 0.2451, 0.7305], ["N", 0.2193, 0.7828, 0.6074], ["O", 0.8482, 0.5043, 0.7361], ["Mg", 0.7204, 0.6219, 0.2962], ["N", 0.9101, 0.4215, 0.4902], ["Mg", 0.4485, 0.3387, 0.8254], ["O", 0.2915, 0.5384, 0.9935], ["Ge", 0.6311, 0.2044, 0.3856], ["N", 0.5927, 0.0793, 0.5068], ["Mg", 0.0373, 0.4581, 0.6822], ["Mg", 0.5631, 0.4694, 0.5051], ["Mg", 0.5222, 0.7925, 0.8711], ["O", 0.3905, 0.2647, 0.985], ["N", 0.164, 0.8542, 0.2827], ["Mg", 0.9607, 0.5809, 0.4228], ["N", 0.931, 0.1195, 0.5684], ["O", 0.3099, 0.0303, 0.0624], ["Mg", 0.3258, 0.396, 0.0737], ["O", 0.0775, 0.9584, 0.0551], ["O", 0.9961, 0.0104, 0.7907], ["Mg", 0.9878, 0.9518, 0.6238], ["Mg", 0.8756, 0.3614, 0.8171], ["Mg", 0.7904, 0.0328, 0.4837], ["O", 0.0536, 0.3582, 0.8233], ["N", 0.3681, 0.217, 0.5277], ["Mg", 0.5864, 0.7429, 0.0994], ["Mg", 0.6681, 0.9937, 0.965], ["O", 0.4933, 0.9626, 0.9022], ["Mg", 0.8653, 0.368, 0.3246], ["N", 0.1502, 0.7875, 0.9347], ["Mg", 0.1947, 0.4746, 0.8438], ["O", 0.4264, 0.7572, 0.0389], ["Mg", 0.1129, 0.2355, 0.2614], ["Mg", 0.5997, 0.4502, 0.2032], ["Mg", 0.2689, 0.5721, 0.5285], ["Mg", 0.2691, 0.3298, 0.6237], ["Mg", 0.8565, 0.0897, 0.733], ["N", 0.5018, 0.1842, 0.7421], ["O", 0.0268, 0.8643, 0.4867], ["O", 0.5775, 0.5423, 0.3505], ["N", 0.1335, 0.6146, 0.4191], ["Mg", 0.4297, 0.8236, 0.3214], ["O", 0.178, 0.3315, 0.1076], ["O", 0.3909, 0.4659, 0.457], ["O", 0.0221, 0.0902, 0.2412], ["O", 0.4217, 0.6531, 0.5911], ["N", 0.5252, 0.2061, 0.2719], ["Ge", 0.1902, 0.6981, 0.3034], ["Mg", 0.2971, 0.7048, 0.9503], ["O", 0.687, 0.7604, 0.2204], ["Mg", 0.6517, 0.8929, 0.3068], ["Mg", 0.7559, 0.8578, 0.7415], ["Mg", 0.4066, 0.31, 0.3588], ["Mg", 0.8204, 0.273, 0.5482], ["Mg", 0.1783, 0.735, 0.7729], ["O", 0.1306, 0.2363, 0.4347], ["Mg", 0.0381, 0.6381, 0.955], ["O", 0.9158, 0.6671, 0.5669], ["Mg", 0.939, 0.6137, 0.1762], ["N", 0.8265, 0.9359, 0.3366], ["O", 0.6453, 0.3608, 0.0716], ["N", 0.6098, 0.3049, 0.5108], ["Mg", 0.6855, 0.5703, 0.771], ["O", 0.0305, 0.3852, 0.2818], ["O", 0.8779, 0.6829, 0.3263], ["O", 0.1659, 0.4463, 0.5771], ["N", 0.7829, 0.2079, 0.3652], ["O", 0.1227, 0.6383, 0.1784], ["Mg", 0.5289, 0.2428, 0.0924], ["Ge", 0.3626, 0.7857, 0.6601], ["Ge", 0.0746, 0.1597, 0.5525], ["O", 0.815, 0.08, 0.0877], ["Mg", 0.2051, 0.9566, 0.9416], ["Mg", 0.8647, 0.8049, 0.4676], ["O", 0.5048, 0.927, 0.2072], ["Mg", 0.4118, 0.1103, 0.8998], ["Mg", 0.8436, 0.0884, 0.2541], ["Mg", 0.202, 0.8901, 0.4677], ["N", 0.4269, 0.9314, 0.6404], ["O", 0.8767, 0.7818, 0.8256], ["O", 0.9916, 0.5, 0.053], ["Mg", 0.0069, 0.9431, 0.3397], ["Mg", 0.5454, 0.0036, 0.7454], ["Mg", 0.182, 0.0047, 0.1873], ["Mg", 0.1034, 0.1554, 0.8194]]}, "structure_after_r2scan": {"lattice_angstrom": [[11.614, -0.087, -0.015], [-0.087, 11.871, 0.307], [-0.015, 0.307, 11.78]], "sites_fractional": [["O", 0.6151, 0.1549, 0.972], ["O", 0.2613, 0.1404, 0.2503], ["N", 0.0852, 0.6063, 0.7632], ["Mg", 0.2886, 0.0596, 0.6598], ["O", 0.091, 0.1754, 0.9767], ["Mg", 0.5788, 0.7153, 0.58], ["Mg", 0.7925, 0.723, 0.9635], ["O", 0.1649, 0.0402, 0.5311], ["O", 0.2606, 0.066, 0.8244], ["O", 0.546, 0.4774, 0.8252], ["Mg", 0.0909, 0.7966, 0.111], ["Mg", 0.1276, 0.4764, 0.1581], ["Mg", 0.9858, 0.8725, 0.9183], ["O", 0.6607, 0.8218, 0.9775], ["Mg", 0.6645, 0.1885, 0.8109], ["Mg", 0.423, 0.5703, 0.7518], ["O", 0.1488, 0.2047, 0.6655], ["Ge", 0.5007, 0.9552, 0.502], ["Mg", 0.9813, 0.0829, 0.0631], ["Mg", 0.3859, 0.6052, 0.1258], ["Ge", 0.5135, 0.2038, 0.582], ["O", 0.3262, 0.4258, 0.7504], ["Mg", 0.2423, 0.1875, 0.0531], ["O", 0.7119, 0.0167, 0.7961], ["O", 0.3687, 0.9774, 0.406], ["Mg", 0.4354, 0.9192, 0.0616], ["N", 0.9247, 0.7488, 0.0707], ["O", 0.7464, 0.5679, 0.939], ["Mg", 0.7512, 0.2232, 0.0433], ["O", 0.6283, 0.7416, 0.7433], ["O", 0.7907, 0.4892, 0.214], ["N", 0.3557, 0.678, 0.2928], ["Mg", 0.4227, 0.0718, 0.2594], ["N", 0.3781, 0.4407, 0.2302], ["Mg", 0.839, 0.8098, 0.2062], ["O", 0.8209, 0.9069, 0.5999], ["Mg", 0.8256, 0.4588, 0.047], ["Mg", 0.2669, 0.1248, 0.4211], ["Mg", 0.8094, 0.5232, 0.5786], ["Mg", 0.0403, 0.3348, 0.9888], ["Mg", 0.6029, 0.4933, 0.9769], ["Mg", 0.9214, 0.6508, 0.7369], ["Mg", 0.082, 0.3979, 0.4382], ["N", 0.5615, 0.8321, 0.4453], ["O", 0.5485, 0.5707, 0.1031], ["Ge", 0.419, 0.542, 0.3324], ["Mg", 0.0823, 0.7168, 0.5675], ["N", 0.3707, 0.7245, 0.8054], ["O", 0.6526, 0.5679, 0.5923], ["O", 0.8702, 0.317, 0.9806], ["O", 0.8018, 0.244, 0.7326], ["N", 0.2142, 0.8146, 0.6214], ["O", 0.8442, 0.5016, 0.737], ["Mg", 0.7227, 0.6163, 0.2972], ["N", 0.9094, 0.4239, 0.4892], ["Mg", 0.4496, 0.3382, 0.8229], ["O", 0.2801, 0.5394, 0.9984], ["Ge", 0.6334, 0.2081, 0.3812], ["N", 0.5957, 0.0828, 0.5041], ["Mg", 0.0373, 0.4618, 0.6744], ["Mg", 0.5672, 0.4646, 0.5051], ["Mg", 0.522, 0.794, 0.8721], ["O", 0.3911, 0.267, 0.9856], ["N", 0.1664, 0.8556, 0.2836], ["Mg", 0.9674, 0.5882, 0.429], ["N", 0.9248, 0.1189, 0.5648], ["O", 0.3129, 0.0311, 0.0575], ["Mg", 0.3276, 0.3955, 0.0734], ["O", 0.0767, 0.9557, 0.0551], ["O", 0.9958, 0.007, 0.7921], ["Mg", 0.9911, 0.9493, 0.6222], ["Mg", 0.8807, 0.3589, 0.8182], ["Mg", 0.7895, 0.0304, 0.4815], ["O", 0.0569, 0.3687, 0.8219], ["N", 0.3672, 0.2151, 0.5259], ["Mg", 0.5849, 0.7307, 0.099], ["Mg", 0.6731, 0.9922, 0.9684], ["O", 0.4947, 0.9625, 0.9053], ["Mg", 0.8678, 0.3722, 0.3226], ["N", 0.1481, 0.7865, 0.9388], ["Mg", 0.1925, 0.4819, 0.837], ["O", 0.4227, 0.7577, 0.0472], ["Mg", 0.1102, 0.24, 0.2548], ["Mg", 0.6057, 0.4429, 0.2041], ["Mg", 0.273, 0.561, 0.5353], ["Mg", 0.2694, 0.3225, 0.6268], ["Mg", 0.8584, 0.0878, 0.7301], ["N", 0.5045, 0.1874, 0.7411], ["O", 0.0249, 0.8624, 0.4868], ["O", 0.5783, 0.5331, 0.3453], ["N", 0.1403, 0.6251, 0.436], ["Mg", 0.4272, 0.8294, 0.326], ["O", 0.1757, 0.3293, 0.1053], ["O", 0.3966, 0.4662, 0.4669], ["O", 0.0213, 0.0906, 0.2342], ["O", 0.4108, 0.6611, 0.5949], ["N", 0.5211, 0.2183, 0.2704], ["Ge", 0.1941, 0.7014, 0.3115], ["Mg", 0.2963, 0.7054, 0.9544], ["O", 0.6798, 0.7563, 0.224], ["Mg", 0.6513, 0.8895, 0.3048], ["Mg", 0.7544, 0.8558, 0.7436], ["Mg", 0.4034, 0.3144, 0.3628], ["Mg", 0.8187, 0.274, 0.5494], ["Mg", 0.1768, 0.7474, 0.7784], ["O", 0.1292, 0.2381, 0.4261], ["Mg", 0.0358, 0.6428, 0.9501], ["O", 0.9117, 0.6649, 0.5667], ["Mg", 0.9417, 0.6072, 0.1781], ["N", 0.8251, 0.9325, 0.3348], ["O", 0.6482, 0.358, 0.0716], ["N", 0.6188, 0.3038, 0.5072], ["Mg", 0.6847, 0.5702, 0.7708], ["O", 0.0338, 0.3941, 0.2767], ["O", 0.8794, 0.6794, 0.324], ["O", 0.1651, 0.4354, 0.5734], ["N", 0.7855, 0.2103, 0.35], ["O", 0.1246, 0.6395, 0.1902], ["Mg", 0.5307, 0.2391, 0.0879], ["Ge", 0.3605, 0.7915, 0.6641], ["Ge", 0.07, 0.161, 0.5466], ["O", 0.8132, 0.0731, 0.0819], ["Mg", 0.2056, 0.9547, 0.9431], ["Mg", 0.8624, 0.8047, 0.4722], ["O", 0.5058, 0.9379, 0.2108], ["Mg", 0.408, 0.1067, 0.9011], ["Mg", 0.8432, 0.0866, 0.2492], ["Mg", 0.199, 0.8938, 0.466], ["N", 0.4347, 0.9335, 0.643], ["O", 0.8797, 0.7764, 0.8254], ["O", 0.9976, 0.5046, 0.0478], ["Mg", 0.006, 0.9404, 0.3365], ["Mg", 0.5448, 0.0092, 0.7489], ["Mg", 0.1813, 0.0029, 0.1845], ["Mg", 0.1068, 0.1454, 0.8174]]}, "run_times": ["r²SCAN and HSE06 on the channel's crystal in our DFT code (8 atoms): 26 s on 16 vCPUs (Intel Xeon).", "melt, quench and vibrations of the glass with PET-MAD, 6 runs (135 atoms): 2,316 to 2,453 s each on 4 vCPUs (AMD EPYC).", "r²SCAN relaxation of the glass in our DFT code, 6 runs (135 atoms): 157 to 928 s each on 16 vCPUs (Intel Xeon).", "levels of the glass in our DFT code, once with HSE06 and twice with dielectric-dependent PBE0, 6 runs (135 atoms): 361 to 932 s each on 16 vCPUs (AMD EPYC, Intel Xeon).", "melt and quench of the insulator on the channel with PET-MAD, 10 runs (253 atoms): 505 to 1,545 s each on 16 vCPUs (AMD EPYC, Intel Xeon).", "r²SCAN relaxation of the stack in our DFT code, 10 runs (253 atoms): 168 to 289 s each on 16 vCPUs (AMD EPYC, Intel Xeon)."]}